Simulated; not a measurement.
{"formula": "K8H3Cl4F", "space_group": "R-3m", "property": "refractive index and optical absorption", "method": {"name": "r²SCAN+rVV10 by independent particles, moved to HSE06's gap, without excitons, local fields, phonons or spin–orbit coupling", "program": "dft", "known_error": "In our tests on 54 crystals with direct gaps over 1.2 eV, it missed the refractive index measured below the gap by 3% on average, while Abbe numbers were about a quarter too high, and absorption near the edge was often only half the measured."}, "notes": ["The onsets rest on HSE06's gap, which is too narrow in such halides, and leave out excitons, which lower a real edge and so take back part of that error. In our tests on five, that gap lay from 1.5 eV under the measured edge of absorption to 0.3 above it.", "Coordinates of k are in the reciprocal axes of the conventional cell.", "The remaining notes are on the crystal's structure and ground state.", "The gap in r²SCAN+rVV10 is typically 20 to 30% too narrow, by our tests."], "structure": {"cell": {"a": 8.317, "c": 20.563}, "sites": [["K", "6c", 0, 0, 0.2414], ["K", "18h", 0.1632, 0.8368, 0.5733], ["H", "9d", 0.5, 0, 0.5], ["Cl", "3a", 0, 0, 0], ["Cl", "9e", 0.5, 0, 0], ["F", "3b", 0, 0, 0.5]], "relaxed_in": "r²SCAN+rVV10", "starting_structure": "a calculated one from the Alexandria database"}, "values": {"refractive_index_at_long_wavelengths": 1.55, "electronic_permittivity": 2.4, "refractive_index_at_589_nm": 1.57, "refractive_index_at_589_nm_by_polarisation": {"across c": 1.57, "along c": 1.58}, "birefringence_at_long_wavelengths": 0.004, "birefringence_at_589_nm": 0.003, "abbe_number": 34, "onset_of_direct_absorption_at_1_per_μm_eV": 5.42, "onset_above_band_gap_eV": 0.19, "onset_of_direct_absorption_at_10_per_μm_eV": 5.61, "direct_absorption_at_589_nm_per_μm": 0, "efficiency_of_an_ideal_solar_cell_0.5_μm_thick_by_direct_absorption_percent": 0.0}, "ground_state": {"method": "r²SCAN+rVV10", "program": "dft", "energy_above_hull_meV_per_atom": 23, "magnetic_order": "none"}, "notes_on_the_results": {"notes": ["Every transition is moved up by 0.71 eV, which makes the least direct gap 5.23 eV, as in HSE06. That is also its band gap. The calculated cell is nearly 4 copies of a smaller one, whose bands it folds together, so the least direct gap here may be an indirect gap of that smaller cell.", "The transition across r²SCAN+rVV10's least direct gap, at the zone-boundary point k = (0, 0, 1.5) in this cell's folded zone, is weak: its Kane energy 2|p|²/m is 0.37 eV, as a mean over polarisations (0.56 across c and 0.00 along c). That is summed over the 2 transitions within about 0.03 eV of the lowest. The first transition at that point whose mean Kane energy is 1 eV or more lies 0.22 eV higher.", "Some polarisation reaches 1 per μm at 5.37 eV, and at 5.53 eV all of them do, a spread of 0.16 eV. By axis, it is first reached at 5.37 eV across c and 5.53 eV along c.", "Up to 12 eV, the mean ε₂, smoothed by 0.1 eV, has peaks of 2.3 at 6.0 eV, 2.5 at 9.0 eV and 2.1 at 9.9 eV."]}, "run_times": {"this_property": ["HSE06 single point with band energies (16 atoms, 16 k-points, bands at 2 k-points): 18 s on 16 vCPUs (Intel Xeon).", "r²SCAN+rVV10 single point with independent-particle optics (16 atoms, 50 k-points, 130 bands, k·p interpolation between the k-points): 41 s on 4 vCPUs (Intel Xeon).", "r²SCAN+rVV10 single point with independent-particle optics (16 atoms, 50 k-points, 1 k-point for the optics, 42 empty bands): 28 s on 4 vCPUs (Intel Xeon).", "Together these used 9.4 vCPU-minutes."]}}